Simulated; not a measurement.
{"formula": "CaSnO3", "space_group": "Imma", "property": "surface energy and band edges", "of": {"face": "(1 1 0)", "termination": "half a plane of CaO, with O at 0.28 Å beneath it as cut"}, "method": {"name": "r²SCAN on a slab, with HSE06 for the band edges that are marked so", "program": "dft", "known_error": "In our tests on ten faces, ionisation energies were on average 0.4 eV off in HSE06 and 0.8 in r²SCAN, and up to 1.1 and 1.7 too low (MgO), and seven faces' affinities 0.3 and 0.4 eV off on average, and up to 0.9 and 1.2; the surface energy is untested."}, "notes": ["The band edges are the crystal's own, and leave out the face's states in the gap.", "The cut leaves half of one plane on each side, and a face that ends in a whole plane can have very different values.", "The cut breaks 14.7 Ca–O (2.42 to 2.91 Å) and 11.0 Sn–O (2.05 to 2.07 Å) bonds per nm², for the two new faces together.", "The slab is bare and stoichiometric. A learned potential (PET-OMat) chose its cut and starting positions, from which r²SCAN relaxed it, with its middle held. A reconstruction may have been missed.", "The values leave out spin–orbit coupling.", "The remaining notes are on the crystal's structure and ground state.", "The gap in r²SCAN is typically 20 to 30% too narrow, by our tests."], "caution": "Some of these results are doubtful; see the notes after them.", "structure": {"cell": {"a": 5.64, "b": 7.916, "c": 5.608}, "sites": [["Ca", "4e", 0, 0.25, 0.4782], ["Sn", "4a", 0, 0, 0], ["O", "4e", 0, 0.25, 0.8907], ["O", "8g", 0.25, 0.0618, 0.25]], "relaxed_in": "r²SCAN", "starting_structure": "a calculated one from the Open Quantum Materials Database", "slab": {"atoms": 100, "thickness_A": 23.0, "surface_cell": {"a": 5.61, "b": 9.72, "gamma": 90.0}}}, "values": {"surface_energy_J_per_m2": null, "ionisation_energy_eV": 6.73, "electron_affinity_eV": 3.69, "ionisation_energy_hse06_eV": 7.48, "electron_affinity_hse06_eV": 3.51, "gap_at_face_eV": 2.19, "filled_surface_states_above_valence_top_eV": 0.65, "empty_surface_states_below_conduction_bottom_eV": 0.19, "tensile_surface_stress_averaged_over_directions_N_per_m": 1.1, "outer_atoms_move_out_from_slab_middle_A": {"Ca": 0.06, "O": -0.19}}, "measured": ["Measured on CaSnO3 (Pnma): ionisation energy 8.207 eV (film, 17 nm, in situ UPS).", "Measured on CaSnO3 (Pnma): ionisation energy 8.305 eV (film, 12 nm, in situ UPS)."], "ground_state": {"method": "r²SCAN", "program": "dft", "energy_above_hull_meV_per_atom": 30, "magnetic_order": "none"}, "notes_on_the_results": {"notes": ["Relaxed in a learned potential, the crystal would itself distort in this face's cell. That may have lowered the surface energy by up to 0.25 J/m², so it isn't given as a value. The slab's free planes may have distorted too, so its other values are less sure.", "Relaxing moves O atoms by up to 1.2 Å, so the values are of a face that has rearranged, and may no longer end as it was cut.", "The surface energy isn't converged with thickness: a thinner slab gives 1.71 J/m².", "The surface stress isn't converged with thickness: a thinner slab gives 0.7 N/m.", "The remaining notes are on the crystal's structure and ground state.", "The crystal lies 30 meV per atom above another structure of this formula, a measured one (COD 9015404) in space group Pnma."]}, "run_times": {"this_property": ["The learned potential PET-OMat, first guess at the structure, which DFT may not use (10 atoms): 8 s on 4 vCPUs (Intel Xeon).", "The learned potential PET-OMat, screening and relaxations of candidate slabs, 3 runs (at most 128 atoms): from 59 s (1 face) to 6.5 min (13 faces) on 16 vCPUs (Intel Xeon), summing to 8.9 min.", "r²SCAN relaxation in a fixed cell, 6 runs (cell with vacuum): from 11 s (30 atoms, 9 k-points, 5 steps) to 47 s (100 atoms, 6 k-points, 7 steps) on 16 vCPUs, summing to 2.5 min.", "r²SCAN single point, 8 runs (cell with vacuum): from 13 s (40 atoms, 6 k-points) to 50 s (100 atoms, 12 k-points) on 16 vCPUs, summing to 3.2 min.", "r²SCAN single point, 5 runs: from 8 s (10 atoms, 112 k-points) to 41 s (30 atoms, 16 k-points, cell with vacuum) on 4 vCPUs (Intel Xeon), summing to 2.1 min.", "r²SCAN single point with band energies, 3 runs (cell with vacuum): from 51 s (50 atoms, 16 k-points, bands at 24 k-points) to 2.7 min (100 atoms, 12 k-points, bands at 18 k-points) on 16 vCPUs (AMD EPYC), summing to 4.5 min.", "r²SCAN single point with band energies, 2 runs (10 atoms, bands at 1 k-point): 7 s (48 k-points) and 7 s (4×4×4 k-mesh) on 4 vCPUs (Intel Xeon).", "HSE06 single point with band energies (10 atoms, 48 k-points, bands at 3 k-points): 10 s on 16 vCPUs (AMD EPYC).", "HSE06 single point, 3 runs (cell with vacuum): from 29 s (30 atoms, 9 k-points) to 1.9 min (60 atoms, 6 k-points) on 16 vCPUs, summing to 3.2 min.", "Together these used 6.2 vCPU-hours.", "These runs were for 3 cuts of its faces together."]}}